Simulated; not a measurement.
{"series": "Loss of an alkene from NiPr2 in Zr(NiPr2)Z3, in the gas", "what_changes": "the ligand Z, which stays", "about": "These values are gathered from the members' own records, and the series may have further members that aren't given here. A pair of members is compared in the methods that have both. The methods disagree on it if two put it in opposite orders, each by more than any stated margin, and it's otherwise too close to tell if one is within that margin. Signs are counted likewise. A percentage is null where the mean size is within the margin. Agreement between methods doesn't show that they're right.", "quantities": [{"quantity": "the reaction's enthalpy at 298 K, in kJ/mol", "methods_and_checks": ["Single points, in Gaussian bases, on PBE0-D3(BJ) structures, with shared vibrational and spin–orbit terms. CCSD(T) is in a triple-zeta basis, with MP2's correction to quadruple zeta. A member may never have been made. The check that follows covers only the members that are marked as within it. On 16 measured enthalpies of reductive elimination (of H2, CH4, SiH4 or a halogen, mostly from groups 13 and 14), ωB97M-V is off by a mean of 11 kJ/mol (3.7%), and passes the marks that were set beforehand."], "members": [{"member": "ZrCl3(NiPr2) (Z = Cl)", "ωB97M-V": 80.5, "PBE0-D3(BJ)": 89.7, "r²SCAN-D4": 80.0, "ωB97M(2)": 86.3, "CCSD(T)": 83.2}, {"member": "Zr(NMe2)3(NiPr2) (Z = NMe2, dimethylamido)", "ωB97M-V": 73.8, "PBE0-D3(BJ)": 82.7, "r²SCAN-D4": 73.7, "ωB97M(2)": 77.7}, {"member": "Zr(NiPr2)4 (Z = NiPr2, diisopropylamido)", "ωB97M-V": 32.4, "PBE0-D3(BJ)": 36.3, "r²SCAN-D4": 21.7, "ωB97M(2)": 32.0}, {"member": "Zr(NiPr2)(OMe)3 (Z = OMe, methoxo)", "ωB97M-V": 68.9, "PBE0-D3(BJ)": 78.6, "r²SCAN-D4": 70.2, "ωB97M(2)": 73.0, "CCSD(T)": 70.6}], "agreement": {"margin": 4.0, "all methods": {"on_each_member's_sign": {"agree": 4, "disagree": 0}, "on_each_pair's_order": {"agree": 5, "disagree": 0, "too_close_to_tell": 1}}, "PBE0-D3(BJ) against ωB97M-V": {"on_each_member's_sign": {"agree": 4, "disagree": 0}, "on_each_pair's_order": {"agree": 6, "disagree": 0}, "mean_difference": 7.92, "mean_absolute_difference_as_percent_of_the_mean_size": 12.4, "mean_absolute_difference_in_changes_between_members_as_percent_of_their_mean_size": 11.9}, "r²SCAN-D4 against ωB97M-V": {"on_each_member's_sign": {"agree": 4, "disagree": 0}, "on_each_pair's_order": {"agree": 5, "disagree": 0, "too_close_to_tell": 1}, "mean_difference": -2.5, "mean_absolute_difference_as_percent_of_the_mean_size": 4.9, "mean_absolute_difference_in_changes_between_members_as_percent_of_their_mean_size": 24.4}, "ωB97M(2) against ωB97M-V": {"on_each_member's_sign": {"agree": 4, "disagree": 0}, "on_each_pair's_order": {"agree": 6, "disagree": 0}, "mean_difference": 3.35, "mean_absolute_difference_as_percent_of_the_mean_size": 5.6, "mean_absolute_difference_in_changes_between_members_as_percent_of_their_mean_size": 12.6}, "CCSD(T) against ωB97M-V": {"on_each_member's_sign": {"agree": 2, "disagree": 0}, "on_each_pair's_order": {"agree": 1, "disagree": 0}, "mean_difference": 2.2, "mean_absolute_difference_as_percent_of_the_mean_size": 2.9, "mean_absolute_difference_in_changes_between_members_as_percent_of_their_mean_size": 8.6}}}, {"quantity": "the saddle point's enthalpy over the separate reactants at 298 K, in kJ/mol", "methods_and_checks": ["Single points, in Gaussian bases, on PBE0-D3(BJ) structures, with shared vibrational and spin–orbit terms. CCSD(T) is in a triple-zeta basis, with MP2's correction to quadruple zeta. A member may never have been made. The check that follows covers only the members that are marked as within it. A check on 9 measured activation energies (of β-hydride elimination from alkyls of B, Al and Ga, and of the decay of SiH4, Si2H6 and GeH4) missed its marks, as only 5 gave a saddle in PBE0. With ωB97M-V added for such saddles, 9 of the same cases give one, and ωB97M-V is off by a mean of 10 kJ/mol (6.3%), and most on Si2H6, whose saddle lies under its products. Its changes between like molecules are 83% off, and too few are clear for a verdict."], "members": [{"member": "ZrCl3(NiPr2) (Z = Cl)", "ωB97M-V": 276.4, "PBE0-D3(BJ)": 267.9, "r²SCAN-D4": 248.7, "ωB97M(2)": 274.7, "CCSD(T)": 278.1}, {"member": "Zr(NMe2)3(NiPr2) (Z = NMe2, dimethylamido)", "ωB97M-V": 275.9, "PBE0-D3(BJ)": 267.6, "r²SCAN-D4": 264.9, "ωB97M(2)": 277.4}, {"member": "Zr(NiPr2)4 (Z = NiPr2, diisopropylamido)", "ωB97M-V": 269.9, "PBE0-D3(BJ)": 260.4, "r²SCAN-D4": 257.3, "ωB97M(2)": 271.7}, {"member": "Zr(NiPr2)(OMe)3 (Z = OMe, methoxo)", "ωB97M-V": 271.6, "PBE0-D3(BJ)": 266.2, "r²SCAN-D4": 259.9, "ωB97M(2)": 273.4, "CCSD(T)": 272.7}], "agreement": {"margin": 4.0, "all methods": {"on_each_member's_sign": {"agree": 4, "disagree": 0}, "on_each_pair's_order": {"agree": 1, "disagree": 2, "too_close_to_tell": 3}}, "PBE0-D3(BJ) against ωB97M-V": {"on_each_member's_sign": {"agree": 4, "disagree": 0}, "on_each_pair's_order": {"agree": 2, "disagree": 0, "too_close_to_tell": 4}, "mean_difference": -7.92, "mean_absolute_difference_as_percent_of_the_mean_size": 2.9, "mean_absolute_difference_in_changes_between_members_as_percent_of_their_mean_size": null}, "r²SCAN-D4 against ωB97M-V": {"on_each_member's_sign": {"agree": 4, "disagree": 0}, "on_each_pair's_order": {"agree": 2, "disagree": 2, "too_close_to_tell": 2}, "mean_difference": -15.8, "mean_absolute_difference_as_percent_of_the_mean_size": 5.8, "mean_absolute_difference_in_changes_between_members_as_percent_of_their_mean_size": null}, "ωB97M(2) against ωB97M-V": {"on_each_member's_sign": {"agree": 4, "disagree": 0}, "on_each_pair's_order": {"agree": 1, "disagree": 0, "too_close_to_tell": 5}, "mean_difference": 0.85, "mean_absolute_difference_as_percent_of_the_mean_size": 0.6, "mean_absolute_difference_in_changes_between_members_as_percent_of_their_mean_size": null}, "CCSD(T) against ωB97M-V": {"on_each_member's_sign": {"agree": 2, "disagree": 0}, "on_each_pair's_order": {"agree": 1, "disagree": 0}, "mean_difference": 1.4, "mean_absolute_difference_as_percent_of_the_mean_size": 0.5, "mean_absolute_difference_in_changes_between_members_as_percent_of_their_mean_size": 12.5}}}]}